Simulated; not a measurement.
{"formula": "SrCa2Zn2Ga2", "space_group": "R-3m", "property": "Bader charges", "method": {"name": "r²SCAN, with Bader's analysis of the density", "program": "our DFT code", "known_error": "In our tests on over 100 crystals, our DFT code's and VASP's mean charges of an element differed by 0.01 e in the median, and by about 0.3 e at most, in perchlorates, where our DFT code's match a calculation with all the electrons."}, "notes": ["A Bader charge is not an oxidation state: in a salt it's usually smaller, and in an alloy it also counts how the atoms share the space.", "Our own script averages the atoms' charges, and gives any maximum of the density on a bond between two like atoms of a non-metal or metalloid to those atoms.", "Electrons between the atoms, as in an electride, count as an atom's unless the density has a maximum there."], "values": {"mean_charges_e": {"Sr": 1.38, "Ca": 1.27, "Zn": -0.63, "Ga": -1.33}, "mean_basin_volumes_Å3": {"Sr": 21.2, "Ca": 17.2, "Zn": 26.5, "Ga": 35.2}}, "structure": {"cell": {"a": 4.529, "c": 30.223}, "sites": [["Sr", "3a", 0, 0, 0], ["Ca", "6c", 0, 0, 0.1256], ["Zn", "6c", 0, 0, 0.4068], ["Ga", "6c", 0, 0, 0.257]], "relaxed_in": "r²SCAN", "starting_structure": "a calculated one from the Alexandria database"}, "ground_state": {"method": "r²SCAN", "program": "our DFT code", "energy_above_hull_meV_per_atom": 20, "magnetic_order": "none"}, "run_times": {"this_property": ["Our DFT code, r²SCAN single point with Bader charges (7 atoms, 578 k-points): 23 s on 4 vCPUs (AMD EPYC)."]}}